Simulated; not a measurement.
{"formula": "Mn0.5Ca1.5SiO4", "space_group": "Pnma", "property": "random alloy", "of": {"alloy": "(Mn1-xCax)2SiO4", "x": 0.75}, "method": {"name": "r²SCAN+U (U = 1.7 eV on Mn) on a special quasirandom cell of 56 atoms, at 0 K and without the entropy of mixing; the gap is HSE06's without spin–orbit coupling, from that cell's highest filled level to its lowest empty one", "program": "The DFT code, and icet 4.0 for the arrangement", "known_error": "We have no test on such salts of divalent manganese, and in our tests on ten ionic halides without moments, to which it gave 4 to 6 eV, HSE06 was 1.1 to 2.6 eV narrower than the measured band gap."}, "notes": ["The gap is that of one small arrangement, whose outermost levels may lie on a few atoms, so it can differ in a larger cell.", "r²SCAN+U can choose the wrong magnetic order for an end member, or give one to a crystal that really has none.", "The cell holds only 4 Mn atoms, so it is a rough stand-in for a random alloy.", "The distances are means over each shared site's 6 nearest atoms.", "Mn is spread evenly over 2 kinds of site, though real atoms may prefer one.", "The formation energy is relative to fcc Ca, Mn's fitted energy, diamond Si and O₂'s fitted energy."], "structure": {"cell": {"a": 11.046, "b": 6.618, "c": 5.04}, "sites": [[{"Mn": 0.25, "Ca": 0.75}, "4a", 0, 0, 0], [{"Mn": 0.25, "Ca": 0.75}, "4c", 0.2189, 0.25, 0.4899], ["Si", "4c", 0.4033, 0.25, 0.9275], ["O", "4c", 0.0405, 0.25, 0.7052], ["O", "4c", 0.4071, 0.25, 0.2495], ["O", "8d", 0.163, 0.5519, 0.2955]], "relaxed_in": "r²SCAN+U", "starting_structure": "one between the relaxed Mn2SiO4 and Ca2SiO4, both begun in the structure of Mn2SiO4, which is a measured one from the Crystallography Open Database"}, "values": {"band_gap_eV": 4.4, "mixing_energy_meV_per_atom": 8.1, "interaction_parameter_eV_per_shared_site": 0.151, "formation_energy_eV_per_atom": -3.183, "net_spin_moment_μB_per_atom": 0.0, "mean_sizes_of_spin_moments_in_atomic_spheres_μB": {"Mn": 4.25}, "density_g_per_cm3": 3.24, "volume_Å3_per_atom": 13.16, "volume_above_vegards_law_percent": -0.1, "mean_nearest_neighbour_distances_Å": {"Mn–O": 2.27, "Ca–O": 2.36}}, "ground_state": {"method": "r²SCAN+U", "program": "dft", "energy_above_hull_meV_per_atom": 18}, "notes_on_the_results": {"notes": ["Among measured and predicted phases the hull is of Ca2SiO4 (Pnma) and CaMnSiO4 (Pnma), and lies 10 meV per atom below the end members in this structure, from which the mixing energy is taken.", "The cell's spins were started in the antiferromagnetic order that was found for Mn2SiO4. No other start was tried, so a lower state may exist, and a real alloy's spins may be disordered. The mixing energy is taken from each end member's own lowest state, which for Ca2SiO4 has no moments.", "The search for the arrangement kept half of the Ca atoms on the sites of each direction of spin, as a random alloy has them on average. The cell is partly ordered, since its pairs' correlations miss a random alloy's by up to 0.75, so its mixing energy may differ from a random alloy's.", "The structure is the supercell's average, in Mn2SiO4's symmetry, and the atoms lie up to 0.14 Å from its sites. A learned potential took the relaxation's first steps, and DFT finished it."]}, "run_times": {"this_property": ["The learned potential PET-OMat, first guess at the structure, which DFT may not use (28 atoms): 11 s on 4 vCPUs (Intel Xeon).", "r²SCAN+U single point, 6 runs (28 atoms, spin-polarised): from 14 s to 25 s (both of those: 36 k-points, light settings) on 4 vCPUs (AMD EPYC), summing to 1.8 min.", "r²SCAN+U single point, 37 runs (spin-polarised): from 7 s (28 atoms, 36 k-points, light settings) to 5.6 min (56 atoms, 60 k-points) on 16 vCPUs, summing to 13 min.", "r²SCAN+U relaxation, 4 runs (spin-polarised): from 12 s (28 atoms, 36 k-points, 5 steps) to 3.6 min (56 atoms, 18 k-points, 4 steps) on 16 vCPUs, summing to 4.8 min.", "r²SCAN+U single point with band energies, 4 runs (spin-polarised): from 21 s (28 atoms, 120 k-points, bands at 20 k-points) to 7.8 min (56 atoms, 60 k-points, bands at 69 k-points) on 16 vCPUs, summing to 11 min.", "The learned potential PET-MAD, first guess at the structure, which DFT may not use (28 atoms): 21 s on 4 vCPUs (AMD EPYC).", "r²SCAN single point, 2 runs (28 atoms, 24 k-points, spin-polarised): 20 to 27 s each on 4 vCPUs (AMD EPYC).", "r²SCAN single point (28 atoms, 108 k-points): 10 s on 16 vCPUs (Intel Xeon).", "r²SCAN relaxation, 2 runs (28 atoms): 8 s (24 k-points, 4 steps) and 10 s (18 k-points, 6 steps) on 16 vCPUs (AMD EPYC).", "r²SCAN relaxation (28 atoms, 16 k-points, 2 steps): 15 s on 4 vCPUs (AMD EPYC).", "r²SCAN single point with band energies, 2 runs (28 atoms, 108 k-points): 13 s (bands at 25 k-points) and 21 s (bands at 64 k-points) on 16 vCPUs (AMD EPYC).", "The learned potential PET-OMat, relaxations of the shaken end members, with the choice of their supercell (56 atoms): 54 s on 4 vCPUs (AMD EPYC).", "icet and the learned potential PET-OMat, search for a special quasirandom structure, and its relaxation to start DFT from, 2 runs (56 atoms): 48 to 71 s each on 4 vCPUs (AMD EPYC).", "HSE06 single point with band energies (56 atoms, 12 k-points, bands at 1 k-point, spin-polarised): 3.7 min on 32 vCPUs (Intel Xeon).", "Together these used 11 vCPU-hours.", "Its runs, timed or not, include those on its pure end members."]}}